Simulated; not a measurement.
{"formula": "Ti3C2", "space_group": "P6_3/mmc", "property": "plasma frequency and Fermi velocity", "method": {"name": "r²SCAN", "program": "The DFT code and BoltzTraP2 26.3.1", "known_error": "In our tests on 28 metals, its plasma frequencies missed the measured ones by 13% in the median and were mostly too high, most of all in the magnets Fe and FeSn, at 1.7 and 2.6 times the measured."}, "notes": ["BoltzTraP2 interpolated the bands from 5679 irreducible k-points. The sums over the Fermi surface are at 300 K, without spin–orbit coupling. The plasma frequency is Drude's, unscreened. All electrons are taken to have one mean free path λ, which isn't calculated. Correlations that make electrons heavier are left out."], "values": {"plasma_frequency_eV": 2.83, "rms_fermi_velocity_1e5_m_per_s": 3.73, "resistivity_times_mean_free_path_1e-16_ohm_m2": 23.4, "lowest_plasma_frequency_eV": 2.04, "highest_plasma_frequency_eV": 3.15, "resistivity_times_mean_free_path_along_best_axis_1e-16_ohm_m2": 19.0, "resistivity_times_mean_free_path_along_worst_axis_1e-16_ohm_m2": 43.6}, "structure": {"cell": {"a": 3.064, "c": 15.122}, "sites": [["Ti", "2a", 0, 0, 0], ["Ti", "4f", "1/3", "2/3", 0.1558], ["C", "4f", "1/3", "2/3", 0.5858]], "relaxed_in": "r²SCAN", "starting_structure": "a calculated one from the Materials Project"}, "ground_state": {"method": "r²SCAN", "program": "dft", "energy_above_hull_meV_per_atom": 89, "magnetic_order": "none"}, "notes_on_the_results": {"notes": ["The plasma frequency is 3.15 eV in the ab plane and 2.04 along c, with a root mean square of 2.83. On their own k-mesh, these sums have 0.27 states per eV and atom at the Fermi level.", "The resistivity times λ is 19.0 × 10⁻¹⁶ Ω m² in the ab plane and 43.6 along c, with a harmonic mean of 23.4.", "The remaining notes are on the crystal's structure and ground state.", "The crystal lies 89 meV per atom above another structure of this formula, one from Alexandria in space group Fddd."]}, "run_times": {"this_property": ["r²SCAN single point with band energies, 13 runs (10 atoms, 507 k-points): from 7 s (bands at 54 k-points) to 2.7 min (bands at 1,893 k-points) on 4 vCPUs, summing to 11 min.", "r²SCAN single point with band energies (10 atoms, 507 k-points, bands at 320 k-points): 6 s on 16 vCPUs (AMD EPYC).", "BoltzTraP2, band interpolation and Boltzmann transport, 5 runs (10 atoms): from 5 s (6 bands, 144 irreducible k-points) to 71 s (6 bands, 2,240 irreducible k-points) on 4 vCPUs (Intel Xeon), summing to 95 s.", "BoltzTraP2, band interpolation and Boltzmann transport (10 atoms, 6 bands, 5,679 irreducible k-points): 3.1 min on 32 vCPUs (Intel Xeon).", "Together these used 2.5 vCPU-hours."]}}